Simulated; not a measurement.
{"formula": "FeCoB2", "space_group": "Pmn2_1", "property": "electric field gradients and quadrupole couplings", "method": {"name": "r²SCAN", "program": "dft", "known_error": "In our tests on 74 crystals, none a known magnet or with a U, 83 quadrupole couplings lay typically 10% from the measured ones, but small ones can be far off, and in four salts with nearly degenerate d orbitals Fe's Mössbauer splittings were mostly 1.6 to 3 times too large."}, "notes": ["The gradients are for atoms at rest. Vzz is the tensor's principal value of largest size. A coupling is the size of eQVzz/h, for the isotope's tabulated quadrupole moment Q (Stone, IAEA, INDC(NDS)-0833, 2021). A site's number counts its element's sites in the structure's order.", "The gradients are those of the magnetic state, whose order, uneven filling of the orbitals or slight distortion can give a site a gradient or an asymmetry that the structure's symmetry forbids. Where it makes a site's atoms differ, the largest is given. An NQR line leaves out the hyperfine field of that order, which would split it.", "The remaining notes are on the crystal's structure and ground state.", "r²SCAN puts the magnetic metals Cr, Fe and Co too low in energy beside many of their compounds, so one that has been made can seem unstable, most of all where that element is among its competing phases.", "r²SCAN can give a metal moments that are too large, or that the real one lacks, and can choose the wrong order."], "caution": "Some of these results are doubtful; see the notes after them.", "values": {"sites": {"Fe": {"Vzz_1e21_V_per_m2": -3.11, "asymmetry": 0.56}, "Co": {"Vzz_1e21_V_per_m2": -2.29, "asymmetry": 0.4, "isotope": "59Co", "quadrupole_coupling_size_MHz": 23.2, "highest_NQR_line_MHz": 4.9}, "B1": {"Vzz_1e21_V_per_m2": 0.2, "asymmetry": 0.47, "Vzz_axis": "at 73° to its shortest bond (to B)", "isotope": "11B", "quadrupole_coupling_size_MHz": 0.197, "highest_NQR_line_MHz": 0.102}, "B2": {"Vzz_1e21_V_per_m2": 0.17, "asymmetry": 0.03, "Vzz_axis": "at 72° to its shortest bond (to B)", "isotope": "11B", "quadrupole_coupling_size_MHz": 0.166, "highest_NQR_line_MHz": 0.083}}}, "structure": {"cell": {"a": 2.967, "b": 5.339, "c": 3.953}, "sites": [["Fe", "2a", 0, 0.0652, 0], ["Co", "2a", 0, 0.5766, 0.253], ["B", "2a", 0, 0.2264, 0.4961], ["B", "2a", 0, 0.7045, 0.754]], "relaxed_in": "r²SCAN", "starting_structure": "a calculated one from the Open Quantum Materials Database"}, "ground_state": {"method": "r²SCAN", "program": "dft", "energy_above_hull_meV_per_atom": 34, "magnetic_order": "ferrimagnetic"}, "notes_on_the_results": {"notes": ["By Löwdin's projections, B1's p orbital along the axis of Vzz holds 0.93 electrons, and the two across it 0.93 each on average; B2's p orbital along the axis of Vzz holds 0.92 electrons, and the two across it 0.92 each on average. These counts move charge from anions to cations, so they compare only between sites with like neighbours, and to about 0.03 electron. In our tests an imbalance of under 0.2 electron followed the gradient poorly.", "At Fe and Co, a coarser mesh of k-points may change the gradient by up to a quarter, or by 0.04 × 10²¹ V/m² where it is small."]}, "run_times": {"this_property": ["r²SCAN single point with electric field gradients, 2 runs (8 atoms, spin-polarised): 59 s (2,880 k-points) and 1.9 min (6,160 k-points) on 16 vCPUs (AMD EPYC).", "r²SCAN single point (8 atoms, 1,584 k-points, spin-polarised): 40 s on 16 vCPUs (AMD EPYC).", "Together these used 56 vCPU-minutes."]}}